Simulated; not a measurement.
{"formula": "LaBiO3", "space_group": "Pnma", "property": "spin–orbit splittings at the band edges", "method": {"name": "r²SCAN with spin–orbit coupling", "program": "dft", "known_error": "In our tests on 11 semiconductors with no atom heavier than tellurium, r²SCAN's split-off energies were typically 5% under the measured ones (in Carrier and Wei, arXiv:cond-mat/0403409), while its gaps are usually too narrow, and its spin splittings have had only one test against measurement (Sakano et al., arXiv:1205.3005)."}, "notes": ["The bands, and so the gap, were made self-consistent with spin–orbit coupling, with no atom moved.", "The crystal has an inversion, which with time reversal keeps every level twofold, so no band's spins are split.", "Coordinates of k are in the reciprocal axes of the conventional cell.", "The remaining notes are on the crystal's structure and ground state.", "With spin–orbit coupling a gap in r²SCAN is usually too narrow, so it needn't be nearer the real one than the gap without."], "values": {"r²SCAN_gap_without_the_coupling_eV": 3.26, "r²SCAN_gap_with_the_coupling_eV": 2.9, "valence_top_at": "Γ", "conduction_bottom_at": "near k = (0, 0.5, 0.46)", "valence_spin_splitting_meV": 0, "valence_spin_splitting_coefficient_α_eV_Å": 0, "conduction_spin_splitting_meV": 0, "conduction_spin_splitting_coefficient_α_eV_Å": 0}, "structure": {"cell": {"a": 6.55, "b": 8.756, "c": 6}, "sites": [["La", "4a", 0, 0, 0], ["Bi", "4c", 0.0225, 0.25, 0.4868], ["O", "4c", 0.4345, 0.25, 0.6736], ["O", "8d", 0.1728, 0.5764, 0.6508]], "relaxed_in": "r²SCAN", "starting_structure": "a calculated one from the Alexandria database"}, "ground_state": {"method": "r²SCAN", "program": "dft", "energy_above_hull_meV_per_atom": 79, "magnetic_order": "none"}, "notes_on_the_results": {"notes": ["Without the coupling, neither edge is a threefold level that lies clear of the other bands, so no split-off energy is given.", "The remaining notes are on the crystal's structure and ground state.", "Without spin–orbit coupling, a wide gap in r²SCAN of an oxide of Bi is typically within about 10% of the measured edge of absorption."]}, "run_times": {"this_property": ["r²SCAN+SOC single point with band energies (20 atoms, 36 k-points, with a search for the band edges over many further k-points): 28 s on 16 vCPUs (AMD EPYC)."]}}